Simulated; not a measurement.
{"formula": "Rb2HgAcF8", "space_group": "P-1", "property": "orbital make-up of the electronic states", "method": {"name": "r²SCAN, with Löwdin's projections of the states", "program": "our DFT code", "known_error": "In our tests on 61 crystals, our DFT code and VASP agreed within 0.05 eV on a centre and 1 point on a share nine times in ten, but another choice of orbitals often changes a share by 10 to 60% of itself, and typically moves a centre by 0.1 eV, or by 0.3 for an early metal's d and 0.7 for a metal's p."}, "notes": ["Our DFT code projects the states on free atoms' orbitals, made orthogonal by Löwdin's method, and our own script averages over energy, so counts and shares are approximate.", "A shell's centre is the mean energy of the middle 80% of its filled states, over all its element's atoms, and its marks are the means around their 10% and 90% points. Its count includes its share of the bonds, so a formally empty shell has one too.", "What a shell has below the lowest energy that is counted, as in the 2s bands of N, O and F, is left out, so its count can be short.", "Energies are from the valence-band top, and states are counted down to −12 eV, or −17 for Rb 4p and Hg 5d. A shell may have gaps between its marks, so its centre is a mean and needn't be a level. Weight in a distant band can pull a mark far out, and the centre too.", "The shares of the highest filled and the lowest empty state are means over any states that are degenerate with them. Those within 0.3 eV can differ, since a flatter band nearby can outweigh that state.", "The rest of the states lies in shells that aren't named, such as most elements' outer s, or in no orbital, as between the atoms. Most metals' empty p shells aren't projected on, so their neighbours' counts and shares take in part of that weight.", "The d shell of Ac is wide enough to take in part of the neighbours' states, so its weight in the filled states can be too high.", "The f shell of Ac is empty in the free atom, so its count is mixed in from other states, and its weight in the filled states depends much on the projection.", "These states are calculated without spin–orbit coupling, which would split Hg 5d and Rb 4p.", "The remaining notes are on the crystal's structure and ground state.", "r²SCAN can choose the wrong magnetic order, or give one to a crystal that really has none."], "caution": "The crystal's structure or ground state is in some doubt; see the notes after the results.", "structure": {"cell": {"a": 4.224, "b": 6.479, "c": 8.208, "alpha": 86.42, "beta": 89.37, "gamma": 86.14}, "sites": [["Rb", "2i", 0.4994, 0.5001, 0.7612], ["Hg", "1a", 0, 0, 0], ["Ac", "1b", 0, 0, 0.5], ["F", "2i", 0.0333, 0.2287, 0.256], ["F", "2i", 0.0457, 0.1839, 0.7788], ["F", "2i", 0.4075, 0.8109, 0.9851], ["F", "2i", 0.4917, 0.2127, 0.5196]], "relaxed_in": "r²SCAN", "starting_structure": "a calculated one from the Alexandria database"}, "values": {"filled_shells": {"Rb 4p": {"electrons_per_atom": 6.0, "centre_eV": -7.07, "lower_mark_eV": -7.3, "upper_mark_eV": -6.6}, "Hg 5d": {"electrons_per_atom": 9.5, "centre_eV": -4.81, "lower_mark_eV": -6.0, "upper_mark_eV": -1.7}, "Ac 6d": {"electrons_per_atom": 0.8, "centre_eV": -2.01, "lower_mark_eV": -3.8, "upper_mark_eV": -1.0}, "Ac 5f": {"electrons_per_atom": 0.4, "centre_eV": -1.47, "lower_mark_eV": -4.2, "upper_mark_eV": -0.4}, "F 2p": {"electrons_per_atom": 5.6, "centre_eV": -1.56, "lower_mark_eV": -3.7, "upper_mark_eV": -0.5}}, "shares_within_0.3_eV_of_the_valence_band_top_percent": {"F 2p": 77, "Hg 5d": 18, "Ac 5f": 1, "the rest": 3}, "shares_within_0.3_eV_of_the_conduction_band_bottom_percent": {"F 2p": 64, "Hg 5d": 32, "the rest": 3}, "shares_of_the_highest_filled_state_percent": {"F 2p": 68, "Hg 5d": 30, "the rest": 2}, "shares_of_the_lowest_empty_state_percent": {"F 2p": 63, "Hg 5d": 32, "Ac 6d": 1, "the rest": 3}, "other_spins_edge_below_the_valence_band_top_eV": 0.21, "other_spins_edge_above_the_conduction_band_bottom_eV": 3.68, "top_and_bottom_have_opposite_spins": true}, "ground_state": {"method": "r²SCAN", "program": "our DFT code", "energy_above_hull_meV_per_atom": 59, "magnetic_order": "ferromagnetic", "kind_of_order_is_decided_in_this_method": false}, "notes_on_the_results": {"notes": ["The highest energy at which Rb 4p holds most of the states is −6.87 eV, and the next band begins 0.30 eV above that.", "The remaining notes are on the crystal's structure and ground state.", "The magnetic order is undecided, since the lowest states are too close to rank with confidence.", "At its size, the gap in r²SCAN is typically 20 to 40% too narrow, by our tests, and can be under half the real one."]}, "run_times": {"this_property": ["Our DFT code, r²SCAN single point with density of states (12 atoms, 140 k-points, 819-point k-mesh for the density of states, spin-polarised): 3.1 min on 16 vCPUs (Intel Xeon)."]}}